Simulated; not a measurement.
{"series": "A molecule breaks one of a surface atom's bonds (the etchant: X₂; the proton's relay: none; the surface: Ge(110), with one H on each top Ge atom; the site: 1; the bond: to *GeH (a chain bond); the atom's end groups: X; the atom's bonds to the solid: 3)", "what_changes": "the halogen X", "about": "These values are gathered from the members' own records, and the series may have further members that aren't given here. A pair of members is compared in the methods that have both. The methods disagree on it if two put it in opposite orders, each by more than any stated margin, and it's otherwise too close to tell if one is within that margin. Signs are counted likewise. A percentage is null where the mean size is within the margin. Agreement between methods doesn't show that they're right.", "quantities": [{"quantity": "the reaction energy, in eV", "methods_and_checks": ["Plane-wave PAW DFT on slabs in the DFT code, with no zero-point terms. A learned potential proposed the structures, r²SCAN+rVV10 converged them, and any other method is a single point on those. Where 17 saddles from the same search were set against experiments, mostly for small molecules on silicon and metals, r²SCAN+rVV10's energy from the gas was off by 0.38 eV on average (70% of their mean size), and too low in 16. Against seven measured activation energies of eliminations from silanes, halodisilanes and germanes in the gas, r²SCAN+rVV10 with zero-point terms was off by 0.18 eV on average (8%), and missed our mark on the changes between like reactions (0.28 eV off, or about 100% of their mean size). On those molecules ωB97M-V (7%) and CCSD(T) (5%) met our marks. The highest step of one atom's removal didn't predict the measured activation energies of eight whole etches of Si and SiO₂, and missed our mark. Three of those, all by halogens or their atoms, had a stage for which no path to a stable product was found, and the other five were off by 0.8 eV on average (about 80%). RPBE has no dispersion term, so can put a state that dispersion binds, as it does a large adsorbed molecule, far too high. The methods' agreement is therefore also counted without it."], "members": [{"member": "Br", "note": "Its own record lists a doubt. A search for the etchant's first reaction there has a record of its own. It's to the lowest product found. ", "r²SCAN+rVV10": -0.75, "HSE06-D3(BJ)": -0.83, "rev-vdW-DF2": -0.6, "RPBE": 0.3}, {"member": "I", "note": "Its own record lists a doubt. It's to the lowest product found. ", "r²SCAN+rVV10": 0.41, "HSE06-D3(BJ)": 0.15, "rev-vdW-DF2": 0.38, "RPBE": 1.38}], "agreement": {"margin": 0.03, "all methods but RPBE": {"on_each_member's_sign": {"agree": 2, "disagree": 0}, "on_each_pair's_order": {"agree": 1, "disagree": 0}}, "all methods": {"on_each_member's_sign": {"agree": 1, "disagree": 1}, "on_each_pair's_order": {"agree": 1, "disagree": 0}}, "HSE06-D3(BJ) against r²SCAN+rVV10": {"on_each_member's_sign": {"agree": 2, "disagree": 0}, "on_each_pair's_order": {"agree": 1, "disagree": 0}, "mean_difference": -0.17, "mean_absolute_difference_as_percent_of_the_mean_size": 29.3, "mean_absolute_difference_in_changes_between_members_as_percent_of_their_mean_size": 15.5}, "rev-vdW-DF2 against r²SCAN+rVV10": {"on_each_member's_sign": {"agree": 2, "disagree": 0}, "on_each_pair's_order": {"agree": 1, "disagree": 0}, "mean_difference": 0.06, "mean_absolute_difference_as_percent_of_the_mean_size": 15.5, "mean_absolute_difference_in_changes_between_members_as_percent_of_their_mean_size": 15.5}, "RPBE against r²SCAN+rVV10": {"on_each_member's_sign": {"agree": 1, "disagree": 1}, "on_each_pair's_order": {"agree": 1, "disagree": 0}, "mean_difference": 1.01, "mean_absolute_difference_as_percent_of_the_mean_size": 174.1, "mean_absolute_difference_in_changes_between_members_as_percent_of_their_mean_size": 6.9}}}]}